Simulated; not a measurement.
{"formula": "Eu3Zn2Sb3O14", "space_group": "R-3m", "property": "magnetic ordering temperature, exchange couplings and magnons", "method": {"name": "r²SCAN+U (U = 5.4 eV on Eu) linear response, with a classical Monte Carlo", "program": "The DFT code and UppASD 6.0.2", "known_error": "Our tests had too few crystals with such spins to give its error."}, "notes": ["These values belong to the calculated collinear order, which may well not be the real one, and another order would have others.", "The spins are turned slightly, with all the electrons free to relax, and the energy is mapped on E = −Σ J e·e over pairs of unit vectors, so a positive J favours parallel spins.", "The response is on a k-mesh of 64 points, with 232 empty bands and a smearing of 0.05 eV.", "The Curie–Weiss temperature is much rougher than an ordering temperature, and can have the wrong sign where couplings compete.", "With the same couplings, quantum spins S would have mean-field and Curie–Weiss temperatures (S + 1)/S times as large as these classical ones.", "The model leaves out the spins' dipolar energy, which matters where they order at a few kelvin.", "With a U the couplings and magnons may still be too strong. Classical spins order too low, which can hide that in the temperature.", "The values leave out spin–orbit coupling.", "The remaining notes are on the crystal's structure and ground state.", "r²SCAN puts Eu's filled 4f levels too high, which narrows the gap of a compound of divalent Eu or closes it, and its volume can be 5% too small. It also binds trivalent Eu too weakly, by about 0.6 eV for each Eu atom beyond its usual error, in our test against measurement.", "Beside the open 4f shell of trivalent Ce, Eu or Yb, the gap in r²SCAN usually opens at the 4f levels, and was 4 to 8 times too narrow in our tests on five oxides.", "r²SCAN can choose the wrong magnetic order, or give one to a crystal that really has none."], "caution": "Some of these results are doubtful; see the notes after them.", "structure": {"cell": {"a": 7.431, "c": 17.205}, "sites": [["Eu", "9d", 0.5, 0, 0.5], ["Zn", "3a", 0, 0, 0], ["Zn", "3b", 0, 0, 0.5], ["Sb", "9e", 0.5, 0, 0], ["O", "6c", 0, 0, 0.1111], ["O", "18h", 0.132, 0.868, 0.6878], ["O", "18h", 0.1469, 0.8531, 0.445]], "relaxed_in": "r²SCAN", "starting_structure": "a guess, made by putting other elements into another crystal's structure, and relaxing or resizing it with learned potentials"}, "values": {"curie_temperature_K": null}, "ground_state": {"method": "r²SCAN", "program": "dft", "energy_above_hull_meV_per_atom": 0, "magnetic_order": "ferromagnetic", "kind_of_order_is_decided_in_this_method": false}, "notes_on_the_results": {"notes": ["None of the figures below is given as a value, since its Eu has the moment of the trivalent ion, whose real orbital moment cancels its spin, so that the real crystal may lack the model's spins on Eu.", "In this calculation it is an insulator. Its spins are Eu 6.00 μB, with what they induce around them.", "The chief couplings in meV, each with the first atom's number of such neighbours: Eu–Eu +0.29 (4 at 3.72 Å), −0.03 (4 at 7.16 Å), 0.00 (2 at 7.16 Å), 0.00 (6 at 7.43 Å).", "All of one atom's couplings add up to: Eu +1.00 meV. The model fades them out between 7 and 14 Å, and each sum is of the faded ones, though the chief couplings are given whole.", "Cooled in UppASD, the model ends in another collinear order, 0.14 meV per spin below this order. That gain is 22.4% of the cooled state's energy. In that state the Eu–Eu pairs at 6.12 Å that are parallel in this order have a mean cosine of −1.00, and the Eu–Eu pairs at 7.16 Å that are parallel in this order have a mean cosine of −1.00.", "In a classical Monte Carlo (UppASD) the cooled state orders at 3.2 K, against 5.0 K in mean field. That state isn't the collinear order that was calculated. Couplings from small turns may not hold so far from the calculated order, so they suggest only that turning some spins would lower it. The Curie–Weiss temperature is +3.9 K for these classical spins.", "In our tests this response put near neighbours' couplings up to about 4 meV too far in favour of the order that it started from. With couplings as weak as these, that can decide whether the order is stable, and raise its temperature and its magnons' energies and speeds.", "The remaining notes are on the crystal's structure and ground state.", "Its Eu has a moment of about 6 μB, which marks it as trivalent, or nearly so. The real trivalent ion has no moment in its ground state, since its orbital moment, which is left out here, cancels its spin. r²SCAN also puts its one empty majority-spin 4f level at or just above the Fermi level, which closes any real gap or makes it far too narrow.", "The magnetic order is undecided, since the lowest states are too close to rank with confidence.", "The gap depends on the order: in r²SCAN and on the same k-points, another state, with opposed spins and no net moment, has a gap that is 0.10 eV wider."]}, "run_times": {"this_property": ["r²SCAN+U single point (22 atoms, 4×4×4 k-mesh, spin-polarised, light settings): 12 s on 4 vCPUs (AMD EPYC).", "r²SCAN+U single point with exchange couplings (22 atoms, 4×4×4 k-mesh, spin-polarised): 3.5 min on 16 vCPUs (Intel Xeon).", "UppASD, classical Heisenberg Monte Carlo temperature scan with the model's ground state (3 spins and 195 couplings per cell, supercells of some thousands of spins): 39 s on 16 vCPUs (AMD EPYC).", "Together these used 67 vCPU-minutes."]}}